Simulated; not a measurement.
{"material": "PtSTe on WSi₂N₄", "family": "stacked monolayers of unlike semiconductors", "design": {"first": "WSi2N4", "second": "PtSTe"}, "what": "The band offsets of one monolayer on another. The barrier for an electron is the second sheet's conduction edge less the first's, and for a hole the first's valence edge less the second's. Where a sheet's two faces are of different elements, the one named last faces the other sheet. A polar sheet's free structure may be given either way up. No sheet's stability was tested. Structures are Cartesian, in Å.", "method": "Each free sheet is relaxed in r²SCAN+rVV10 within its structure type, after a rough relaxation in PBEsol. Its band edges against the vacuum are HSE06's, with r²SCAN's shift by spin–orbit coupling. A slightly strained common cell, relaxed in r²SCAN+rVV10, adds the dipole that joining makes. It stands for a twisted or incommensurate stack, on which the spacing and binding depend. The sheets' mixing of states and screening of each other are left out, as are excitons, and an alloy is one ordered cell. All is in VASP, without spin polarisation.", "check_against_measurements": {"summary": "No barrier for electrons was scored against a measurement in this family. Five between dichalcogenides of Mo, W or Pt were missed by 0.07 eV on average (Baranowski 2017, Li 2021, Catanzaro 2023, Zhao 2024, Zhang 2025). The one that was found for another sheet, from MoS₂ into BN, is converted from two measurements for holes that disagree (Xing 2020, Huberich 2026), and the calculation is 1.3 eV under their mean. The barrier for holes failed its check, mostly through doubtful measurements that it missed by up to 2.8 eV, as from WSe₂ into SnS₂ (Zribi 2019). It was 0.4 to 0.5 eV too small into BN from three dichalcogenides (Ulstrup 2019, Sushko 2020, Magorrian 2022), and 0.4 too large from MoSe₂ into PbI₂ (Xiao 2020). From WS₂ into GaS it is 0.97 eV, against 0.58 for stoichiometric GaS and 0.92 for a sulphur-poor film (Lu 2021). The least change below is a guess from those misses. No binding energy was checked.", "properties": {"barrier for electrons": {"bar": "unchecked", "least_change_taken_as_resolved": "0.6 eV"}}, "failed": {"barrier for holes": "an error in a change of 1.12 eV, against a bar of 0.35 and 1.07 for predicting no change, mostly through three doubtful measurements among nine"}}, "first": {"name": "WSi2N4", "formula": "WSi2N4", "structure_type": "seven planes, like MoSi₂N₄", "edges_against_the_facing_vacuum_eV": {"r2SCAN": {"valence": -5.199, "conduction": -2.913}, "HSE06": {"valence": -5.583, "conduction": -2.824}, "HSE06_with_spin_orbit_shift": {"valence": -5.598, "conduction": -2.868}}, "edges_in_this_cell's_zone": ["Γ", "K"], "gap_eV": 2.73, "least_direct_gap_eV": 2.76, "vacuum_rise_from_far_to_facing_side_eV": 0.0, "before_relaxing": {"symbols": ["N", "Si", "N", "W", "N", "Si", "N"], "cell": [[2.9484, 0.0, 0.0], [-1.4742, 2.553389, 0.0], [0.0, 0.0, 21.318539]], "positions": [[1.4742, 0.85113, 7.0], [0.0, 1.70226, 7.643982], [0.0, 1.70226, 9.463982], [0.0, 0.0, 10.659269], [0.0, 1.70226, 11.854557], [0.0, 1.70226, 13.674557], [1.4742, 0.85113, 14.318539]]}, "relaxed": {"symbols": ["N", "Si", "N", "W", "N", "Si", "N"], "cell": [[2.895136, 0.0, 0.0], [-1.447568, 2.507261, 0.0], [0.0, 0.0, 20.969224]], "positions": [[1.447568, 0.835754, 7.0], [0.0, 1.671507, 7.492922], [0.0, 1.671507, 9.227917], [0.0, -0.0, 10.484612], [0.0, 1.671507, 11.741307], [0.0, 1.671507, 13.476302], [1.447568, 0.835754, 13.969224]]}}, "second": {"name": "PtSTe", "formula": "PtTeS", "structure_type": "octahedra, like CdI₂", "edges_against_the_facing_vacuum_eV": {"r2SCAN": {"valence": -4.989, "conduction": -3.911}, "HSE06": {"valence": -5.158, "conduction": -3.717}, "HSE06_with_spin_orbit_shift": {"valence": -4.976, "conduction": -3.746}}, "edges_in_this_cell's_zone": ["Γ", "K"], "gap_eV": 1.23, "least_direct_gap_eV": 1.786, "vacuum_rise_from_far_to_facing_side_eV": -1.621, "before_relaxing": {"symbols": ["S", "Pt", "Te"], "cell": [[3.4463, 0.0, 0.0], [-1.72315, 2.984583, 0.0], [0.0, 0.0, 17.243592]], "positions": [[-0.0, 1.989722, 7.0], [0.0, 0.0, 8.359818], [1.72315, 0.994861, 10.243592]]}, "relaxed": {"symbols": ["S", "Pt", "Te"], "cell": [[3.755893, 0.0, 0.0], [-1.877947, 3.252699, 0.0], [0.0, 0.0, 16.6527]], "positions": [[-0.0, 2.168466, 7.0], [-0.0, 0.0, 8.208981], [1.877947, 1.084233, 9.6527]]}}, "alignment": "type I, with both carriers lowest in PtSTe", "barriers_from_first_into_second_eV": {"electron": -0.718, "hole": -0.782}, "stack": {"principal_strains": [[-0.0096, -0.0096], [0.0099, 0.0099]], "spacing_A": 3.655, "rigid_binding_meV_per_A2": 16.76, "rise_of_second_sheet_by_the_dipole_eV": 0.16, "before_relaxing": {"symbols": ["N", "Si", "N", "W", "N", "Si", "N", "N", "Si", "N", "W", "N", "Si", "N", "N", "Si", "N", "W", "N", "Si", "N", "N", "Si", "N", "W", "N", "Si", "N", "N", "Si", "N", "W", "N", "Si", "N", "N", "Si", "N", "W", "N", "Si", "N", "N", "Si", "N", "W", "N", "Si", "N", "S", "Pt", "Te", "S", "Pt", "Te", "S", "Pt", "Te", "S", "Pt", "Te"], "cell": [[7.586159, 0.0, 0.0], [3.793079, 6.569806, 0.0], [0.0, 0.0, 26.906924]], "positions": [[8.128027, 5.94411, 7.0], [7.586159, 4.379871, 7.492922], [7.586159, 4.379871, 9.227917], [9.211764, 4.692719, 10.484612], [7.586159, 4.379871, 11.741307], [7.586159, 4.379871, 13.476302], [8.128027, 5.94411, 13.969224], [5.960553, 4.067023, 7.0], [5.418685, 2.502783, 7.492922], [5.418685, 2.502783, 9.227917], [7.04429, 2.815631, 10.484612], [5.418685, 2.502783, 11.741307], [5.418685, 2.502783, 13.476302], [5.960553, 4.067023, 13.969224], [3.793079, 2.189935, 7.0], [3.251211, 0.625696, 7.492922], [3.251211, 0.625696, 9.227917], [4.876816, 0.938544, 10.484612], [3.251211, 0.625696, 11.741307], [3.251211, 0.625696, 13.476302], [3.793079, 2.189935, 13.969224], [1.625605, 0.312848, 7.0], [4.876817, 5.318415, 7.492922], [4.876817, 5.318415, 9.227917], [6.502422, 5.631262, 10.484612], [4.876817, 5.318415, 11.741307], [4.876817, 5.318415, 13.476302], [1.625605, 0.312848, 13.969224], [3.251211, 5.005567, 7.0], [2.709343, 3.441327, 7.492922], [2.709343, 3.441327, 9.227917], [4.334948, 3.754175, 10.484612], [2.709343, 3.441327, 11.741307], [2.709343, 3.441327, 13.476302], [3.251211, 5.005567, 13.969224], [8.669896, 3.128479, 7.0], [8.128028, 1.56424, 7.492922], [8.128028, 1.56424, 9.227917], [2.167474, 1.877087, 10.484612], [8.128028, 1.56424, 11.741307], [8.128028, 1.56424, 13.476302], [8.669896, 3.128479, 13.969224], [6.502422, 1.251392, 7.0], [9.753633, 6.256958, 7.492922], [9.753633, 6.256958, 9.227917], [0.0, 0.0, 10.484612], [9.753633, 6.256958, 11.741307], [9.753633, 6.256958, 13.476302], [6.502422, 1.251392, 13.969224], [4.103079, 2.359935, 19.906924], [2.20654, 3.454903, 18.697943], [2.206539, 1.264967, 17.254224], [7.896159, 2.359935, 19.906924], [5.999619, 3.454903, 18.697943], [5.999619, 1.264967, 17.254224], [5.999619, 5.644838, 19.906924], [0.31, 0.17, 18.697943], [4.103079, 4.54987, 17.254224], [9.792698, 5.644838, 19.906924], [4.103079, 0.17, 18.697943], [7.896159, 4.54987, 17.254224]]}, "relaxed": {"symbols": ["N", "Si", "N", "W", "N", "Si", "N", "N", "Si", "N", "W", "N", "Si", "N", "N", "Si", "N", "W", "N", "Si", "N", "N", "Si", "N", "W", "N", "Si", "N", "N", "Si", "N", "W", "N", "Si", "N", "N", "Si", "N", "W", "N", "Si", "N", "N", "Si", "N", "W", "N", "Si", "N", "S", "Pt", "Te", "S", "Pt", "Te", "S", "Pt", "Te", "S", "Pt", "Te"], "cell": [[7.586159, 0.0, 0.0], [3.793079, 6.569806, 0.0], [0.0, 0.0, 27.258654]], "positions": [[8.127928, 5.943759, 7.000475], [7.586052, 4.379813, 7.499812], [7.586039, 4.379855, 9.231509], [9.21119, 4.692869, 10.495097], [7.58627, 4.379911, 11.760473], [7.586562, 4.380123, 13.491768], [8.128755, 5.946041, 13.993101], [5.960684, 4.067153, 7.000509], [5.418719, 2.503108, 7.500066], [5.418906, 2.503176, 9.231728], [7.044731, 2.815902, 10.495253], [5.418276, 2.503303, 11.75809], [5.419326, 2.50317, 13.488423], [5.960202, 4.066748, 13.99499], [3.792992, 2.189905, 7.000154], [3.251394, 0.625342, 7.500036], [3.25136, 0.625146, 9.231709], [4.876861, 0.939044, 10.49479], [3.25132, 0.626079, 11.758693], [3.251006, 0.625811, 13.489421], [3.793696, 2.190502, 13.993554], [1.625667, 0.31281, 7.000036], [4.876794, 5.318352, 7.499682], [4.87647, 5.318217, 9.231573], [6.50235, 5.630728, 10.495512], [4.876603, 5.317394, 11.758241], [4.875781, 5.317417, 13.488057], [1.624678, 0.311005, 13.990089], [3.251045, 5.005388, 7.000013], [2.70886, 3.441192, 7.500038], [2.708773, 3.441282, 9.231643], [4.334354, 3.754096, 10.494813], [2.709228, 3.44076, 11.758378], [2.708838, 3.441215, 13.488832], [3.248836, 5.006583, 13.988742], [8.669513, 3.128577, 7.000497], [8.127899, 1.564237, 7.49964], [8.128198, 1.563963, 9.231457], [2.167828, 1.876615, 10.494632], [8.129213, 1.564462, 11.757059], [8.129045, 1.563615, 13.486043], [8.670452, 3.127026, 13.993826], [6.502227, 1.251523, 7.0], [9.753504, 6.256852, 7.499586], [9.753606, 6.257273, 9.231394], [7e-06, -0.000119, 10.494591], [9.752874, 6.257216, 11.756734], [9.753367, 6.257907, 13.485537], [6.504323, 1.25151, 13.984753], [4.102402, 2.360776, 20.258654], [2.207125, 3.454417, 19.062886], [2.207269, 1.266426, 17.645505], [7.897333, 2.360486, 20.258528], [6.000082, 3.454486, 19.064875], [5.99749, 1.264916, 17.647614], [5.998319, 5.64538, 20.258434], [0.310732, 0.169431, 19.062871], [4.106649, 4.548577, 17.646002], [9.792132, 5.646209, 20.258551], [4.103362, 0.169593, 19.064099], [7.895496, 4.54976, 17.644869]]}}, "run_times": ["r²SCAN+rVV10 relaxation of a free sheet in VASP, on 11×11 k-points (7 atoms): 219 s on 16 vCPUs (AMD EPYC).", "r²SCAN and HSE06 bands of a free sheet in VASP, on 18×18 k-points (7 atoms): 476 s on 16 vCPUs (Intel Xeon).", "r²SCAN bands of a free sheet with spin–orbit coupling in VASP, on 36×36 k-points (7 atoms): 925 s on 16 vCPUs (AMD EPYC).", "r²SCAN+rVV10 relaxation of a free sheet in VASP, on 8×8 k-points (3 atoms): 341 s on 16 vCPUs (Intel Xeon).", "r²SCAN and HSE06 bands of a free sheet in VASP, on 12×12 k-points (3 atoms): 122 s on 16 vCPUs (AMD EPYC).", "r²SCAN bands of a free sheet with spin–orbit coupling in VASP, on 24×24 k-points (3 atoms): 206 s on 16 vCPUs (Intel Xeon).", "r²SCAN+rVV10 search for the stack's spacing in VASP, on 3×3 k-points, 2 runs (61 atoms): 1,752 to 1,961 s each on 16 vCPUs (Intel Xeon).", "r²SCAN+rVV10 relaxation of the stack in VASP, on 3×3 k-points (61 atoms): 1,682 s on 16 vCPUs (AMD EPYC).", "r²SCAN+rVV10 energy and dipole of the stack in VASP, on 3×3 k-points (61 atoms): 596 s on 16 vCPUs (AMD EPYC).", "r²SCAN+rVV10 energy and dipole of the stack's lower sheet in VASP, on 3×3 k-points (49 atoms): 513 s on 16 vCPUs (AMD EPYC).", "r²SCAN+rVV10 energy and dipole of the stack's upper sheet in VASP, on 3×3 k-points (12 atoms): 159 s on 16 vCPUs (AMD EPYC)."]}